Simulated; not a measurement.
{"property": "how strain changes a point defect's energies", "host": "zinc-blende GaAs", "formula": "GaAs", "defect": "Se on a site of As paired with Zn on a site of Ga", "symbol": "Se_As–Zn_Ga", "method": "Plane-wave PAW DFT, in a supercell of 256 sites with one k-point away from Γ, Gaussian smearing of 0.01 eV and no symmetry, at 0 K and without vibrations, dispersion or spin–orbit coupling. Each charge starts from its own lowest site, structure and spin, which a search of many sites, rebonded shapes and random moves had found in r²SCAN and HSE06, without strain and with an older build. HSE06 relaxed the atoms to 0.005 eV/Å without strain, and to 0.01 at each strain of the series. DD-r²SCAN and r²SCAN each moved the atoms again, without strain. Each method has its own lattice and elastic constants, and its cutoff's middle is 390 eV in HSE06, 450 eV in DD-r²SCAN and 450 eV in r²SCAN. DD-r²SCAN is a dielectric-dependent global hybrid on r²SCAN, whose 8.6% of exact exchange is the inverse of r²SCAN's optical permittivity. G₀W₀ gives only the slope of the host's gap, on r²SCAN's orbitals and lattice and among 6×6×6 k-points, and warned that its gap or screening isn't converged. Each relaxed cell was searched for lower electronic states. A strained one starts from the unstrained structure and magnetic order, so another form may come lower under strain. Dipoles come from the stress less the perfect supercell's, averaged over the defect's own symmetry.", "known_error": "Against measurements, and as a share of their mean size, HSE06 missed the volumes of 12 dopants in Si, Ge, GaAs and diamond by 20% on average, the pressure shifts of 16 levels in Si, Ge, GaAs and InP by 19%, and the traceless dipoles of 6 defects in Si and diamond by 26%, with every clear sign right. Most of those levels' shifts are largely the band's own. No other host was checked, and so no oxide or nitride.", "definitions": "Strain and stress are positive in tension. The conventional cell's a lies along x and its b in the plane of x and y, and tensors are listed as xx, yy, zz, yz, xz and xy. The elastic dipole is minus the formation energy's slope in the strain, with the atoms' chemical potentials fixed. The relaxation volume is that energy's slope in the pressure, where 1 Å³ is 6.24 meV/GPa. It's the crystal's change of volume at a fixed number of sites. An atom's listed neighbours are only its nearest, and may leave out bonds that are over about a tenth longer. Under biaxial strain the crystal is a film on the named plane with a free face, and under uniaxial stress a bar along the named direction with free sides, both by linear elasticity. Slopes are for the printed orientation under each equivalent plane or direction. The series takes at each sign the one that lowers the energy most, as if the defect could turn.", "notes": [], "host_crystal": {"space_group": "F-43m", "a_b_c_Å": {"HSE06": [5.684, 5.684, 5.684], "DD-r²SCAN": [5.658, 5.658, 5.658], "r²SCAN": [5.668, 5.668, 5.668]}, "volume_per_atom_Å3": {"HSE06": 22.95, "DD-r²SCAN": 22.64, "r²SCAN": 22.76}, "bulk_modulus_GPa": {"HSE06": 72, "DD-r²SCAN": 75, "r²SCAN": 72}, "elastic_constants_in_HSE06_GPa": {"C11": 117, "C12": 50, "C44": 60}, "band_gap_eV": {"HSE06": 1.28, "DD-r²SCAN": 1.4, "r²SCAN": 0.96}, "gap_under_pressure_meV_per_GPa": {"HSE06": 117.0, "DD-r²SCAN": 113.9, "r²SCAN": 110.7, "G₀W₀": 123.9}}, "states": [{"charge": 0, "net_spin_μB": 0, "structure_in_HSE06": {"point_group_within_0.04_Å": "3m", "in_words": "One Zn has 3 As at 2.43 Å and 1 Se at 2.59 Å, and lies on a site of Ga, which in the perfect crystal has 4 neighbours at a mean 2.46 Å. One Se has 3 Ga at 2.53 Å and 1 Zn at 2.59 Å, and lies on a site of As, which in the perfect crystal has 4 neighbours at a mean 2.46 Å.", "nearest_atoms_Å": ["Se 0.75 0.75 -0.75", "Zn -0.75 -0.75 0.75", "As -2.11 -2.11 -0.73", "As 0.73 -2.11 2.11", "As -2.11 0.73 2.11", "Ga 2.20 2.20 0.73", "Ga 2.20 -0.73 -2.20", "Ga -0.73 2.20 -2.20"]}, "Bader_charges_and_volumes_in_HSE06": "Zn +0.65 e and 15.7 Å³; Se -0.85 e and 31.1 Å³; the perfect host's As -0.82 e and 29.4 Å³; the perfect host's Ga +0.82 e and 16.5 Å³", "elastic_dipole_eV": {"HSE06": [0.8, 0.8, 0.8, 0.1, 0.1, -0.1], "DD-r²SCAN": [0.7, 0.7, 0.7, 0.1, 0.1, -0.1], "r²SCAN": [0.6, 0.6, 0.6, 0.1, 0.1, -0.1]}, "relaxation_volume_Å3": {"HSE06": 1.8, "DD-r²SCAN": 1.4, "r²SCAN": 1.3}, "slopes_of_the_formation_energy": {"meV_per_%_of_biaxial_strain": {"(0 0 1), (0 1 0), (1 0 0)": {"HSE06": -9, "DD-r²SCAN": -8, "r²SCAN": -7}}, "meV_per_%_of_strain_under_uniaxial_stress": {"[1 1 0], [1 0 -1], [0 1 -1]": {"HSE06": -3, "DD-r²SCAN": -2, "r²SCAN": -2}, "[1 -1 0], [0 1 1], [1 0 1]": {"HSE06": -6, "DD-r²SCAN": -5, "r²SCAN": -5}}}}], "agreement_of_the_methods": "Each of the defect's volumes and slopes has 3 methods. Of the 2 that aren't close to zero, they agree on every sign, and their range is a median 28% of the largest size. With r²SCAN in a supercell of 440 sites with its own shape and k-point, the relaxation volume of the charge 0 is 1.2 Å³ against 1.3, which differs by 0% of the host's volume per atom. Its dipole's components change by up to 0.0 eV and its principal values by 0.0, of at most 0.7.", "series_in_HSE06": {"hydrostatic_pressure": {"volume_change_%": [-1.5, 0.0, 1.5], "pressure_GPa": [1.12, 0.0, -1.04], "band_gap_eV": [1.413, 1.285, 1.158], "charge_0": {"change_in_formation_energy_meV": [11, 0, -12], "mean_distance_from_Zn_to_its_3_nearest_As_Å": [2.422, 2.434, 2.445], "mean_distance_from_Se_to_its_3_nearest_Ga_Å": [2.515, 2.529, 2.542]}}, "biaxial_strain_on_(0 0 1)_unless_another_is_named": {"strain_%": [-2.0, -1.0, 0.0, 1.0, 2.0], "stress_GPa": [-2.67, -1.29, 0.0, 1.2, 2.32], "volume_change_per_unit_strain": 1.15, "band_gap_eV": [1.392, 1.342, 1.285, 1.114, 0.947], "charge_0": {"change_in_formation_energy_meV": [10, 7, 0, -11, -25], "mean_distance_from_Zn_to_its_3_nearest_As_Å": [2.415, 2.424, 2.434, 2.443, 2.453], "mean_distance_from_Se_to_its_3_nearest_Ga_Å": [2.508, 2.518, 2.529, 2.539, 2.549]}}, "uniaxial_stress_along_[1 1 0]_unless_another_is_named": {"strain_%": [-1.0, 0.0, 1.0], "stress_GPa": [-1.25, 0.0, 1.19], "volume_change_per_unit_strain": 0.56, "band_gap_eV": [1.27, 1.285, 1.2], "charge_0": {"direction": ["[1 1 0]", null, "[1 -1 0]"], "change_in_formation_energy_meV": [2, 0, -7], "mean_distance_from_Zn_to_its_3_nearest_As_Å": [2.431, 2.434, 2.44], "mean_distance_from_Se_to_its_3_nearest_Ga_Å": [2.525, 2.529, 2.536]}}}, "run_times": ["HSE06 relaxation and search for lower states of the perfect supercell, in the DFT code (256 atoms): 90 s on one H200.", "HSE06 relaxation and search for lower states, in the DFT code (256 atoms): 115 s on one H100.", "HSE06 relaxations and searches for lower states under strain of the perfect supercell, in the DFT code, 4 runs (256 atoms): 169 to 311 s each on one H200.", "HSE06 relaxations and searches for lower states under strain, in the DFT code (256 atoms): 805 s on one H100.", "DD-r²SCAN relaxation and search for lower states of the perfect supercell, in the DFT code (256 atoms): 122 s on one H200.", "DD-r²SCAN relaxation and search for lower states, in the DFT code (256 atoms): 151 s on one H100.", "r²SCAN relaxation and search for lower states of the perfect supercell, in the DFT code, 2 runs (256 to 440 atoms): 281 to 2,021 s each on 32 vCPUs (AMD EPYC, Intel Xeon Platinum 8488C).", "r²SCAN relaxation and search for lower states, in the DFT code, 2 runs (256 to 440 atoms): 637 to 1,395 s each on 32 vCPUs (AMD EPYC, AMD EPYC 9755).", "r²SCAN relaxation and search for lower states, in the DFT code, in which at least one calculation stopped for want of memory (440 atoms): 1,166 s on 32 vCPUs (AMD EPYC 9755)."]}